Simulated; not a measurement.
{"step": "AlClI3* → AlClI2* + I*", "face": "θ-CuAl₂(101)", "about": "Part of a network of reactions for the thermal atomic layer deposition of CuAl2 on itself. The slab was cut from the crystal at rev-vdW-DF2's lattice (a = 6.044, c = 4.870 Å), and is 6.3 Å thick, with its lowest 42% of atoms held and Al and Cu outermost. In rev-vdW-DF2 its surface energy is 20% above that of the lowest face that was tried, (001), at chemical potentials midway between those of the film's equilibria with its two neighbouring solids. In rev-vdW-DF2's tests of this slab with Cl, CO and an adatom, a finer k-mesh than the energies' moved an energy of adsorption by up to 0.03 eV (2.5%), a wider cell (where the site was the same) by 0.01 eV (1.1%), and more held layers by 0.11 eV (10.4%), where the percentages are of those energies' mean size. By rev-vdW-DF2's static energies this ending would take up more Al even at the film's Al-poor limit, so a lone fragment here binds to a face that would probably be partly covered. The film is taken to be this form of the crystal, though it may grow in another, or be amorphous.", "method": "Plane-wave PAW DFT in our DFT code. rev-vdW-DF2 made the structures and vibrations, from starts that learned potentials proposed, and r²SCAN+rVV10, optB88-vdW and RPBE are single points on those structures. optB88-vdW is close kin to rev-vdW-DF2, so their agreement shows little, and RPBE has no dispersion, so it binds large fragments too weakly. A star marks what is adsorbed. Each fragment is alone in its cell on a clean face, where a film that grows is crowded and rough. Energies are electronic, with no zero-point energy unless they say so. The slab is Al48Cu24, with its lowest 30 atoms held, in a cell of 1.41 nm² by 25 Å, with a dipole correction. Its k-mesh is 2×2 shifted for structures and 3×3 shifted for energies, which are extrapolated from a Gaussian smearing of 0.2 eV. Each energy had a search for lower electronic states. rev-vdW-DF2's also tested for a magnet, and the other methods have spin only where it found one. Wavenumbers are with the slab held still, so by the reduced mass the stretch of a bond to one of its atoms is too low, by up to about half where that atom is much the lighter. Reactants and products are each at their lowest found, and apart, from runs that aren't among those timed here. Atoms count as bonded within 1.22 times the sum of their covalent radii plus 0.1 Å, and hollows of different stacking aren't told apart.", "search": "The learned potential PET-MAD began 18 scans and 40 guesses with the bonds half made, and refined the lowest, which it also tried at 24 other places. Another learned potential climbed from 32 copies of the lowest tops. DFT tried 4 of the lowest paths, and a lower one may exist. Moves between sites and conformers are taken to be faster than the step. One calculator jumped between all these structures, which is the likely cause of any warning on its trajectory's energy.", "known_errors": ["Against 15 barriers of small molecules on Ru, Rh, Ir and NiAl, derived from measurements (three are those of functionals that match molecular beams, one of them RPBE), the mean absolute error was 0.41 eV (46% of the mean size) in rev-vdW-DF2, 0.50 (55%) in r²SCAN+rVV10, 0.35 (39%) in optB88-vdW and 0.16 (18%) in RPBE. On average rev-vdW-DF2 put the 7 from the gas 0.56 eV (77%) too low, the 5 splittings on the surface 0.29 eV (31%) too low and the 3 recombinations 0.28 eV (22%) too high. In rev-vdW-DF2, 29 differences between them of over 0.2 eV (0.87 on average) were 58% off, and 86% had the right sign. So rev-vdW-DF2 missed our pass mark (0.2 eV and 25%, with differences under 50% off and 85% right in sign). RPBE met it. Trends between faces are barely tested. No measured case had a halogen, a precursor or a large ligand, or was on Mo or a silicide.", "In all 26 whole reactions that were checked against tabulated enthalpies (of metal halides, carbonyls and RuO₄), all four methods put the way from the gaseous precursor to the film too far uphill, by a mean 1.6 to 1.9 eV a molecule (47% to 57% of the mean size). Their spread doesn't show this error, and how it's shared among the steps is unknown.", "A random 162 steps were searched again on PET-MAD alone, about three times as hard and from another seed. In rev-vdW-DF2 its top was over 0.1 eV lower (about 14% of a typical barrier) in 24, and that much higher in 11. Only 10 of the lower ones were converged saddles that lead to the products, and those were at most 0.5 eV lower.", "As a test of the program alone, VASP made r²SCAN+rVV10 single points on the same structures for 1099 steps of smaller fragments without spin. Its barriers differed from our DFT code's by a mean 0.004 eV (0.6% of their mean size), and by at most 0.03."], "outcome": "The top is a saddle that was converged on DFT's forces, with a negative curvature along its mode. DFT relaxations from its two sides gave the structures before and after it. Those could stop at 0.05 eV/Å, so either may be a shelf and no true minimum.", "top_above_the_reactants_eV": {"rev-vdW-DF2": 0.29, "r²SCAN+rVV10": 0.13, "optB88-vdW": 0.34, "RPBE": 0.33, "range": "0.21 eV, 77% of their mean size (0.21 eV without RPBE)"}, "reaction_energy_eV": {"rev-vdW-DF2": -0.83, "r²SCAN+rVV10": -1.17, "optB88-vdW": -0.78, "RPBE": -0.83, "range": "0.39 eV, 43% of their mean size (0.39 eV without RPBE)", "signs": "agree"}, "rates": {"about": "By transition-state theory, at kT/h over the highest in free energy of the top and the two sides, with no tunnelling, diffusion or count of equivalent paths. Where two fragments meet, a constant is per site, and is to be multiplied by both coverages. The adsorbate's atoms vibrate harmonically on a rigid slab, with imaginary modes and those under 50 cm⁻¹ raised to that, which understates the entropy of what is loosely bound.", "°C": [200, 300, 400], "forward": {"rev-vdW-DF2_zero_point_change_to_the_top_eV": -0.01, "rev-vdW-DF2_prefactor_over_the_top_at_300_°C_per_s": "2.5e+12", "log10_rate_constant_per_s": {"rev-vdW-DF2": [9.4, 10.0, 10.3], "r²SCAN+rVV10": [11.1, 11.4, 11.5], "optB88-vdW": [8.9, 9.5, 9.9], "RPBE": [9.0, 9.6, 10.0], "range": [2.2, 1.9, 1.6], "range_without_RPBE": [2.2, 1.9, 1.6]}}, "backward": {"rev-vdW-DF2_zero_point_change_to_the_top_eV": 0.0, "rev-vdW-DF2_prefactor_over_the_top_at_300_°C_per_s": "1.8e+12", "log10_rate_constant_per_s": {"rev-vdW-DF2": [0.3, 2.4, 3.8], "r²SCAN+rVV10": [-1.6, 0.8, 2.5], "optB88-vdW": [0.3, 2.4, 3.8], "RPBE": [-0.2, 2.0, 3.5], "range": [1.9, 1.6, 1.3], "range_without_RPBE": [1.9, 1.6, 1.3]}}}, "in_rev-vdW-DF2": {"apart": {"AlClI3*": "I to 1 Al; I to 1 Cu", "AlClI2*": "Al to 1 Al and 1 Cu; I to 1 Al (×2)", "I*": "I to 1 Al and 1 Cu"}, "along_the_path": {"before": {"eV_against_the_top_on_the_structures_mesh": -0.25, "parting_Al1–I5_Å": 2.62, "bonded": "I to 1 Cu; I to 1 Al"}, "top": {"eV_against_the_top_on_the_structures_mesh": 0.0, "parting_Al1–I5_Å": 2.74, "bonded": "Al to 1 Al; I to 1 Al and 1 Cu (×2)"}, "after": {"eV_against_the_top_on_the_structures_mesh": -0.93, "parting_Al1–I5_Å": 4.08, "bonded": "Al to 1 Al and 1 Cu; I to 1 Al (×2); I to 1 Al and 1 Cu"}}, "at_the_top": {"bonds_to_the_slab_Å": {"Al1–Al(s)": [3.08], "I4–Cu(s)": [2.82], "I4–Al(s)": [2.91], "I5–Cu(s)": [2.82], "I5–Al(s)": [2.98]}, "own_bonds_Å": {"Al1–Cl2": 2.13, "Al1–I3": 2.55, "Al1–I4": 2.75, "Al1–I5": 2.74}, "bader_charge_e": -0.65, "bader_charges_e": {"Al1": 1.99, "Cl2": -0.79, "I3": -0.67, "I4": -0.6, "I5": -0.58}, "work_function_eV": {"clean": 4.6, "with_it": 4.98}, "d_band_centre_of_the_bonded_atoms_when_clean_eV": -3.3, "largest_move_of_a_slab_atom_Å": 0.21, "wavenumbers_cm-1": "68i 14 19 26 29 44 49 62 77 97 116 123 226 289 474", "structure_Å": "Al1 0.00 0.00 2.82; Cl2 -0.58 -0.34 4.84; I3 2.29 1.10 2.63; I4 -2.12 1.67 2.30; I5 0.44 -2.62 2.17; Al(s) 0.51 -0.73 -0.14; Cu(s) -1.18 0.95 -0.26; Al(s) -2.52 3.23 -0.12; Cu(s) 1.86 -2.95 -0.25"}}, "run_times": ["a search for a fragment's poses with the learned potential PET-MAD (77 atoms): 529 s on 16 vCPUs (Intel Xeon).", "a search for a step's saddles with the learned potential PET-MAD (77 atoms): 760 s on 16 vCPUs (AMD EPYC).", "rev-vdW-DF2 search for a saddle and its ends in our DFT code, with the learned potential PET-MAD choosing the steps, 2 runs (77 atoms): 869 to 2,044 s each on 16 vCPUs (Intel Xeon).", "rev-vdW-DF2 relaxation of a slab in our DFT code (72 atoms): 53 s on 16 vCPUs (Intel Xeon).", "rev-vdW-DF2 single point on a slab in our DFT code, with a search for lower electronic states, 3 runs (72 to 77 atoms): 18 to 295 s each on 16 vCPUs (AMD EPYC, Intel Xeon).", "r²SCAN+rVV10 single point on a slab in our DFT code, with a search for lower electronic states, 2 runs (72 to 77 atoms): 133 to 322 s each on 16 vCPUs (AMD EPYC, Intel Xeon).", "optB88-vdW single point on a slab in our DFT code, with a search for lower electronic states, 2 runs (72 to 77 atoms): 32 to 101 s each on 16 vCPUs (Intel Xeon).", "RPBE single point on a slab in our DFT code, with a search for lower electronic states, 2 runs (72 to 77 atoms): 27 to 71 s each on 16 vCPUs (AMD EPYC, Intel Xeon).", "searches for saddles and their ends with a learned potential, and not DFT (77 atoms): 11 s on one shared H100.", "rev-vdW-DF2 force constants of an adsorbate by finite differences in our DFT code (77 atoms): 752 s on 16 vCPUs (Intel Xeon)."]}